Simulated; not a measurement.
{"formula": "ZnBeTe2", "space_group": "Pmn2_1", "property": "surface energy and band edges", "of": {"face": "(1 1 0)", "termination": "ZnBeTe2, with ZnBeTe2 at 1.18 Å beneath it as cut"}, "method": {"name": "r²SCAN+rVV10 on a slab, with HSE06 for the band edges that are marked so", "program": "dft", "known_error": "In our tests on ten faces, ionisation energies were on average 0.4 eV off in HSE06 and 0.8 in r²SCAN, and up to 1.1 and 1.7 too low (MgO), and seven faces' affinities 0.3 and 0.4 eV off on average, and up to 0.9 and 1.2; the surface energy is untested."}, "notes": ["The cut breaks 3.6 Be–Te (2.49 Å) and 3.6 Zn–Te (2.60 Å) bonds per nm², for the two new faces together.", "The slab is bare and stoichiometric. A learned potential (PET-OMat) chose its cut and starting positions, from which r²SCAN+rVV10 relaxed it, with its middle held. A reconstruction may have been missed.", "The remaining notes are on the crystal's structure and ground state.", "The gap in r²SCAN+rVV10 is typically 20 to 30% too narrow, by our tests.", "With spin–orbit coupling a gap in r²SCAN+rVV10 is usually too narrow, so it needn't be nearer the real one than the gap without."], "values": {"surface_energy_J_per_m2": 0.42, "ionisation_energy_eV": 5.22, "electron_affinity_eV": 3.11, "ionisation_energy_hse06_eV": 5.44, "electron_affinity_hse06_eV": 2.87, "gap_at_face_eV": 2.11, "tensile_surface_stress_averaged_over_directions_N_per_m": 0.2, "outer_atoms_move_out_from_slab_middle_A": {"Te": {"least": -0.03, "greatest": 0.32}, "Zn": -0.48, "Be": -0.7}}, "structure": {"cell": {"a": 4.121, "b": 7.19, "c": 6.796}, "sites": [["Zn", "2a", 0, 0.0901, 0], ["Be", "2a", 0, 0.4222, 0.4972], ["Te", "2a", 0, 0.1013, 0.3837], ["Te", "2a", 0, 0.4316, 0.8623]], "relaxed_in": "r²SCAN+rVV10", "starting_structure": "a calculated one from the Alexandria database", "slab": {"atoms": 40, "thickness_A": 17.9, "surface_cell": {"a": 6.8, "b": 8.29, "gamma": 90.0}}}, "ground_state": {"method": "r²SCAN+rVV10", "program": "dft", "energy_above_hull_meV_per_atom": 24, "magnetic_order": "none"}, "notes_on_the_results": {"notes": ["The values leave out spin–orbit coupling, which takes the crystal's gap from 2.11 to 1.86 eV, and can move both band edges."]}, "run_times": {"this_property": ["The learned potential PET-OMat, first guess at the structure, which DFT may not use (8 atoms): 8 s on 4 vCPUs (AMD EPYC).", "The learned potential PET-OMat, screening and relaxations of candidate slabs, 3 runs (at most 128 atoms): from 31 s (1 face) to 2.7 min (13 faces) on 16 vCPUs (AMD EPYC), summing to 3.9 min.", "r²SCAN+rVV10 relaxation in a fixed cell, 6 runs (cell with vacuum): from 12 s (16 atoms, 12 k-points, 4 steps) to 32 s (40 atoms, 9 k-points, 4 steps) on 16 vCPUs, summing to 2.2 min.", "r²SCAN+rVV10 single point, 9 runs: from 9 s (8 atoms, 54 k-points) to 39 s (24 atoms, 9 k-points, cell with vacuum) on 4 vCPUs (AMD EPYC), summing to 3.2 min.", "r²SCAN+rVV10 single point, 4 runs (cell with vacuum): from 11 s (24 atoms, 15 k-points) to 22 s (40 atoms, 9 k-points) on 16 vCPUs (AMD EPYC), summing to 63 s.", "r²SCAN+rVV10 single point with band energies, 3 runs (cell with vacuum): from 26 s (24 atoms, 15 k-points, bands at 26 k-points) to 49 s (40 atoms, 9 k-points, bands at 16 k-points) on 16 vCPUs (AMD EPYC), summing to 2.0 min.", "r²SCAN+rVV10 single point with band energies, 2 runs (8 atoms, bands at 1 k-point): 8 s (45 k-points) and 9 s (54 k-points) on 4 vCPUs (AMD EPYC).", "HSE06 single point with band energies (8 atoms, 54 k-points, bands at 3 k-points): 20 s on 16 vCPUs (AMD EPYC).", "HSE06 single point, 3 runs (cell with vacuum): from 19 s (16 atoms, 6 k-points) to 39 s (24 atoms, 4 k-points) on 16 vCPUs (AMD EPYC), summing to 85 s.", "Together these used 3.1 vCPU-hours.", "These runs were for 3 cuts of its faces together."]}}